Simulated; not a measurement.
{"formula": "HfCo12B6", "space_group": "R-3m", "property": "relaxed structure and formation energy", "method": {"name": "r²SCAN", "program": "dft", "known_error": "On magnetic metals in our tests, it missed measured formation enthalpies by 0.08 eV per atom and volumes by 2% on average. Its competing phases and elements may have used any of our builds. Put on one zero, their energies agreed within 0.13 meV per atom in nine of ten, but about one magnetic run in fifty ended in another state."}, "notes": ["A learned potential took the relaxation's first steps, and DFT finished it. No distortion of lower symmetry was looked for, except any that an order of spins or orbitals brings, so the crystal may be unstable against one.", "The values with spin–orbit coupling rest on a further run, with no atom moved and the spins started along c. All the others leave it out.", "The hull is built from a list of measured and predicted phases of these elements, in the same method. Most of those were relaxed by a learned potential and then loosely by DFT, which in a few left the potential's cell as it was.", "In our tests the cohesive energies of 22 transition metals missed by 0.4 eV per atom on average, and a compound carries its elements' errors in proportion.", "The states at the Fermi level are averaged over about 0.1 eV.", "A label such as Co1 counts that element's sites, in the structure's order.", "The formation energy is relative to hcp Hf, ferromagnetic fcc Co (lower in r²SCAN than its usual form) and α-rhombohedral B.", "Our list of phases has no other structure of this formula, so none was compared.", "r²SCAN puts the magnetic metals Cr, Fe and Co too low in energy beside many of their compounds, so one that has been made can seem unstable, most of all where that element is among its competing phases. In our tests, the formation energies of CoSb, Co₂P, Zr₂Co, HfCo₂, FeGe, FeSi and Cr₃Si lay about 0.1 to 0.2 eV per atom above measured ones, but those of Pt's alloys with Cr or Fe (CrPt₃, FePt, FePt₃ and Fe₃Pt) lay about as far below.", "r²SCAN can give a metal moments that are too large, or that the real one lacks, and can choose the wrong order."], "values": {"formation_energy_eV_per_atom": -0.181, "energy_above_hull_meV_per_atom": 109, "cohesive_energy_eV_per_atom": 5.46, "band_gap_eV": 0.0, "states_at_fermi_level_per_eV_per_atom": 0.62, "unenhanced_sommerfeld_coefficient_mJ_per_K2_per_mol_of_atoms": 1.46, "density_g_per_cm3": 8.75, "volume_Å3_per_atom": 9.49, "magnetic_order": "ferromagnetic", "kind_of_order_is_decided_in_this_method": true, "net_moment_μB_per_formula_unit": 9.35, "formation_energy_with_spin_orbit_eV_per_atom": -0.181, "band_gap_with_spin_orbit_eV": 0.0, "states_at_fermi_level_with_spin_orbit_per_eV_per_atom": 0.63, "dimensions_of_bonding": 3, "is_polar": false, "nearest_neighbours_Å": {"Co–B": 1.97, "Hf–B": 2.94}, "neighbours": {"Hf": "6 B at 2.94 Å and 18 Co (6 at 2.98 and 12 at 3.18 Å)", "Co1": "4 B (2 at 1.97 and 2 at 2.01 Å), 7 Co at 2.42 to 2.51 Å and 2 Hf at 3.18 Å", "Co2": "4 B (1 at 2.10, 2 at 2.14 and 1 at 2.68 Å), 9 Co at 2.42 to 2.53 Å and 1 Hf at 2.98 Å", "B": "8 Co (7 at 1.97 to 2.14 and 1 at 2.68 Å) and 1 Hf at 2.94 Å"}, "lowest_mixture_of_other_formulas": [{"formula": "CoB", "space_group": "Pnma", "share_of_atoms": 0.421, "formation_energy_eV_per_atom": -0.287, "structure_is_from": "the Materials Project"}, {"formula": "Co", "share_of_atoms": 0.421}, {"formula": "HfB2", "space_group": "P6/mmm", "share_of_atoms": 0.158, "formation_energy_eV_per_atom": -1.07, "structure_is_from": "the Materials Project"}], "energy_above_that_mixture_meV_per_atom": 109}, "structure": {"cell": {"a": 9.284, "c": 7.247}, "sites": [["Hf", "3a", 0, 0, 0], ["Co", "18g", 0.3688, 0, 0.5], ["Co", "18h", 0.0888, 0.9112, 0.3604], ["B", "18h", 0.1521, 0.8479, 0.6145]], "relaxed_in": "r²SCAN", "before_relaxation": {"source": "a calculated one from the Alexandria database", "space_group": "R-3m", "cell": {"a": 9.331, "c": 7.295}, "sites": [["Hf", "3a", 0, 0, 0], ["Co", "18g", 0.3692, 0, 0.5], ["Co", "18h", 0.0885, 0.9115, 0.3607], ["B", "18h", 0.1508, 0.8492, 0.6139]]}}, "run_times": {"relaxation_and_ground_state": ["The learned potential PET-OMat, first guess at the structure, which DFT may not use (19 atoms): 7 s on 4 vCPUs (Intel Xeon).", "r²SCAN single point, 3 runs (19 atoms): from 18 s (176 k-points, light settings) to 33 s (176 k-points, spin-polarised, light settings) on 4 vCPUs (Intel Xeon), summing to 79 s.", "r²SCAN single point, 13 runs (spin-polarised): from 14 s (19 atoms, 6×6×6 k-mesh, light settings) to 1.9 min (19 atoms, 176 k-points, light settings) on 16 vCPUs, summing to 9.5 min.", "r²SCAN relaxation, 4 runs (spin-polarised, 6 steps): from 31 s (19 atoms, 208 k-points) to 1.8 min (38 atoms, 5×5×5 k-mesh) on 16 vCPUs (Intel Xeon), summing to 4.3 min.", "r²SCAN single point (19 atoms, 176 k-points, spin-polarised, light settings): 2.5 min on 4 vCPUs (Intel Xeon).", "r²SCAN single point with band energies (19 atoms, 640 k-points, bands at 164 k-points, spin-polarised): 39 s on 16 vCPUs (AMD EPYC).", "r²SCAN single point with density of states (19 atoms, 100 k-points, 800-point k-mesh for the density of states, spin-polarised): 18 s on 16 vCPUs (Intel Xeon).", "r²SCAN+SOC single point with density of states (19 atoms, 100 k-points, 800-point k-mesh for the density of states): 85 s on 16 vCPUs (Intel Xeon).", "Together these used 4.6 vCPU-hours."]}}